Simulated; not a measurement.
{"formula": "Zr2CuAs", "space_group": "P2_1/m", "property": "plasma frequency and Fermi velocity", "method": {"name": "r²SCAN", "program": "The DFT code and BoltzTraP2 26.3.1", "known_error": "In our tests on 28 metals, its plasma frequencies missed the measured ones by 13% in the median and were mostly too high, most of all in the magnets Fe and FeSn, at 1.7 and 2.6 times the measured."}, "notes": ["BoltzTraP2 interpolated the bands from 1045 irreducible k-points. The sums over the Fermi surface are at 300 K, without spin–orbit coupling. The plasma frequency is Drude's, unscreened. All electrons are taken to have one mean free path λ, which isn't calculated. Correlations that make electrons heavier are left out."], "values": {"plasma_frequency_eV": 3.6, "rms_fermi_velocity_1e5_m_per_s": 3.69, "resistivity_times_mean_free_path_1e-16_ohm_m2": 14.8, "lowest_plasma_frequency_eV": 2.4, "highest_plasma_frequency_eV": 4.93, "resistivity_times_mean_free_path_along_best_axis_1e-16_ohm_m2": 7.81, "resistivity_times_mean_free_path_along_worst_axis_1e-16_ohm_m2": 32.8}, "structure": {"cell": {"a": 5.368, "b": 3.741, "c": 7.663, "beta": 110.41}, "sites": [["Zr", "2e", 0.206, 0.25, 0.4294], ["Zr", "2e", 0.2081, 0.25, 0.9258], ["Cu", "2e", 0.6569, 0.25, 0.289], ["As", "2e", 0.653, 0.25, 0.7893]], "relaxed_in": "r²SCAN", "starting_structure": "a calculated one from the Alexandria database"}, "ground_state": {"method": "r²SCAN", "program": "dft", "energy_above_hull_meV_per_atom": 18, "magnetic_order": "none"}, "notes_on_the_results": {"notes": ["The plasma frequency is 4.93 eV along b, 2.95 at 2° from a and 2.40 at 2° from the normal to the ab plane, with a root mean square of 3.60. On their own k-mesh, these sums have 0.65 states per eV and atom at the Fermi level.", "The resistivity times λ is 7.81 × 10⁻¹⁶ Ω m² along b, 22.3 at 5° from a and 32.8 at 5° from the normal to the ab plane, with a harmonic mean of 14.8."]}, "run_times": {"this_property": ["r²SCAN single point with band energies, 5 runs (8 atoms, 320 k-points): from 11 s (bands at 160 k-points) to 21 s (bands at 1,045 k-points) on 16 vCPUs (AMD EPYC), summing to 75 s.", "BoltzTraP2, band interpolation and Boltzmann transport, 3 runs (8 atoms, 5 bands): from 3 s (160 irreducible k-points) to 7 s (1,045 irreducible k-points) on 4 vCPUs (Intel Xeon), summing to 14 s.", "Together these used 21 vCPU-minutes."]}}